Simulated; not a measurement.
{"formula": "TiAuB", "space_group": "Cmcm", "property": "Bader charges", "method": {"name": "r²SCAN, with Bader's analysis of the density", "program": "our DFT code", "known_error": "In our tests on over 100 crystals, our DFT code's and VASP's mean charges of an element differed by 0.01 e in the median, and by about 0.3 e at most, in perchlorates, where our DFT code's match a calculation with all the electrons."}, "notes": ["A Bader charge is not an oxidation state: in a salt it's usually smaller, and in an alloy it also counts how the atoms share the space.", "Our own script averages the atoms' charges, and gives any maximum of the density on a bond between two like atoms of a non-metal or metalloid to those atoms.", "Electrons between the atoms, as in an electride, count as an atom's unless the density has a maximum there.", "The values leave out spin–orbit coupling."], "values": {"mean_charges_e": {"Ti": 1.53, "Au": -0.65, "B": -0.89}, "mean_basin_volumes_Å3": {"Ti": 9.0, "Au": 19.2, "B": 9.5}}, "structure": {"cell": {"a": 3.36, "b": 14.539, "c": 3.094}, "sites": [["Ti", "4c", 0, 0.0821, 0.25], ["Au", "4c", 0, 0.3078, 0.25], ["B", "4c", 0, 0.471, 0.25]], "relaxed_in": "r²SCAN", "starting_structure": "a calculated one from the Alexandria database"}, "ground_state": {"method": "r²SCAN", "program": "our DFT code", "energy_above_hull_meV_per_atom": 84, "magnetic_order": "none"}, "run_times": {"this_property": ["Our DFT code, r²SCAN single point with Bader charges (6 atoms, 1,200 k-points): 17 s on 4 vCPUs (AMD EPYC)."]}}